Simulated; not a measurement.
{"formula": "Rb3Ce2InSe6", "space_group": "C2/m", "property": "electric field gradients and quadrupole couplings", "method": {"name": "r²SCAN+rVV10", "program": "dft", "known_error": "In our tests on 74 crystals, none a known magnet or with a U, 83 quadrupole couplings lay typically 10% from the measured ones, but small ones can be far off, and in four salts with nearly degenerate d orbitals Fe's Mössbauer splittings were mostly 1.6 to 3 times too large."}, "notes": ["The gradients are for atoms at rest. Vzz is the tensor's principal value of largest size. A coupling is the size of eQVzz/h, for the isotope's tabulated quadrupole moment Q (Stone, IAEA, INDC(NDS)-0833, 2021). A site's number counts its element's sites in the structure's order.", "Spin–orbit coupling is left out, which can move the gradients at and beside Ce and In. In our tests it moved some heavy elements' by next to nothing, and Bi's in Bi₂Se₃ by over half.", "The gradients are those of the magnetic state, whose order, uneven filling of the orbitals or slight distortion can give a site a gradient or an asymmetry that the structure's symmetry forbids. Where it makes a site's atoms differ, the largest is given. An NQR line leaves out the hyperfine field of that order, which would split it.", "The remaining notes are on the crystal's structure and ground state.", "r²SCAN leaves the 4f electron of trivalent Ce at the Fermi level, which can make an insulator a metal. A partly filled 4f shell has several states in r²SCAN, and a calculation can end in one that is up to 0.1 eV per atom above the lowest.", "Beside the open 4f shell of trivalent Ce, Eu or Yb, the gap in r²SCAN+rVV10 usually opens at the 4f levels, and was 4 to 8 times too narrow in our tests on five oxides.", "r²SCAN+rVV10 can choose the wrong magnetic order, or give one to a crystal that really has none."], "caution": "The crystal's structure or ground state is in some doubt; see the notes after the results.", "values": {"sites": {"Rb1": {"Vzz_1e21_V_per_m2": -5.59, "asymmetry": 0.22, "isotope": "87Rb", "quadrupole_coupling_size_MHz": 18.0, "highest_NQR_line_MHz": 9.09}, "Rb2": {"Vzz_1e21_V_per_m2": -5.2, "asymmetry": 0.03, "isotope": "87Rb", "quadrupole_coupling_size_MHz": 16.8, "highest_NQR_line_MHz": 8.4}, "Ce": {"Vzz_1e21_V_per_m2": null}, "In": {"Vzz_1e21_V_per_m2": 0.25, "asymmetry": 0.71, "Vzz_axis": "at 77° to its shortest bond (to Se)", "isotope": "115In", "quadrupole_coupling_size_MHz": 4.66, "highest_NQR_line_MHz": 0.743}, "Se1": {"Vzz_1e21_V_per_m2": 13.6, "asymmetry": 0.03}, "Se2": {"Vzz_1e21_V_per_m2": 13.6, "asymmetry": 0.02}}}, "structure": {"cell": {"a": 7.425, "b": 12.867, "c": 8.299, "beta": 107.43}, "sites": [["Rb", "2a", 0, 0, 0], ["Rb", "4g", 0, 0.3299, 0], ["Ce", "4h", 0, 0.1663, 0.5], ["In", "2d", 0, 0.5, 0.5], ["Se", "4i", 0.2499, 0, 0.7009], ["Se", "8j", 0.2251, 0.3413, 0.6993]], "relaxed_in": "r²SCAN+rVV10", "starting_structure": "a calculated one from the Alexandria database"}, "ground_state": {"method": "r²SCAN+rVV10", "program": "dft", "energy_above_hull_meV_per_atom": 61, "magnetic_order": "ferromagnetic", "kind_of_order_is_decided_in_this_method": false}, "notes_on_the_results": {"notes": ["In 10²¹ V/m², Vzz comes out as +4.09 (asymmetry 0.02) at Ce. That isn't given as a value, since the f shell may be partly filled, and this calculation can't be relied on for which of its orbitals are filled.", "By Löwdin's projections, In's p orbital along the axis of Vzz holds 0.52 electrons, and the two across it 0.53 each on average. These counts move charge from anions to cations, so they compare only between sites with like neighbours, and to about 0.03 electron. In our tests an imbalance of under 0.2 electron followed the gradient poorly.", "The remaining notes are on the crystal's structure and ground state.", "The magnetic order is undecided, since the lowest states are too close to rank with confidence."]}, "run_times": {"this_property": ["r²SCAN+rVV10 single point with electric field gradients (12 atoms, 120 k-points, spin-polarised): 70 s on 16 vCPUs (Intel Xeon).", "r²SCAN+rVV10 single point (12 atoms, 120 k-points, spin-polarised): 55 s on 16 vCPUs (AMD EPYC).", "Together these used 33 vCPU-minutes."]}}